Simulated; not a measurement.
{"formula": "CsRbSr2Bi2", "space_group": "P4mm", "property": "band gap", "method": {"name": "HSE06, without phonons or spin–orbit coupling, but for the values that name the coupling", "program": "dft", "known_error": "In our tests on 56 compounds of Tl, Pb or Bi, HSE06 without spin–orbit coupling missed the measured gap by 0.5 eV on average, and was usually too wide."}, "notes": ["The change that spin–orbit coupling makes to the gap is from HSE06 made self-consistent with it.", "In our tests on 16 gaps under 4 eV, HSE06 with the coupling was 0.2 eV narrower than measured on average, and it can be 1 eV narrower in an ionic crystal."], "values": {"band_gap_eV": 1.22, "gap_type": "indirect", "valence_top_at": "M", "conduction_bottom_at": "Γ", "least_direct_gap_eV": 1.34, "least_direct_gap_at": "Γ", "band_gap_with_spin_orbit_eV": 0.9, "gap_type_with_spin_orbit": "direct, or nearly so", "least_direct_gap_with_spin_orbit_eV": 0.9}, "structure": {"cell": {"a": 5.72, "c": 8.821}, "sites": [["Cs", "1a", 0, 0, 0], ["Rb", "1b", 0.5, 0.5, 0.2622], ["Sr", "2c", 0.5, 0, 0.6323], ["Bi", "1a", 0, 0, 0.4305], ["Bi", "1b", 0.5, 0.5, 0.836]], "relaxed_in": "r²SCAN+rVV10", "starting_structure": "a calculated one from the Open Quantum Materials Database"}, "ground_state": {"method": "r²SCAN+rVV10", "program": "dft", "energy_above_hull_meV_per_atom": 15, "band_gap_eV": 1.1, "band_gap_with_spin_orbit_eV": 0.8, "magnetic_order": "none"}, "run_times": {"this_property": ["HSE06 single point with band energies, 2 runs (6 atoms): 8 s (18 k-points, bands at 1 k-point) and 16 s (75 k-points, bands at 5 k-points) on 16 vCPUs (AMD EPYC).", "HSE06+SOC single point with band energies (6 atoms, 18 k-points, bands at 1 k-point): 57 s on 16 vCPUs (Intel Xeon).", "Together these used 22 vCPU-minutes."]}}